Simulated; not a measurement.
{"formula": "Sr4Ti4O11", "space_group": "Amm2", "property": "electric field gradients and quadrupole couplings", "method": {"name": "r²SCAN+U (U = 1.4 eV on Ti)", "program": "dft", "known_error": "In our tests on 74 crystals, none a known magnet or with a U, 83 quadrupole couplings lay typically 10% from the measured ones, but small ones can be far off, and in four salts with nearly degenerate d orbitals Fe's Mössbauer splittings were mostly 1.6 to 3 times too large."}, "notes": ["The gradients are for atoms at rest. Vzz is the tensor's principal value of largest size. A coupling is the size of eQVzz/h, for the isotope's tabulated quadrupole moment Q (Stone, IAEA, INDC(NDS)-0833, 2021). A site's number counts its element's sites in the structure's order.", "The gradients are those of the magnetic state, whose order, uneven filling of the orbitals or slight distortion can give a site a gradient or an asymmetry that the structure's symmetry forbids. Where it makes a site's atoms differ, the largest is given. An NQR line leaves out the hyperfine field of that order, which would split it.", "The remaining notes are on the crystal's structure and ground state.", "r²SCAN+U can choose the wrong magnetic order, or give one to a crystal that really has none."], "caution": "Some of these results are doubtful; see the notes after them.", "structure": {"cell": {"a": 7.867, "b": 7.846, "c": 7.842}, "sites": [["Sr", "4c", 0.2363, 0, 0], ["Sr", "4c", 0.2406, 0, 0.4989], ["Ti", "4d", 0, 0.2475, 0.7485], ["Ti", "4e", 0.5, 0.2365, 0.2488], ["O", "2a", 0, 0, 0.2543], ["O", "2a", 0, 0, 0.7388], ["O", "2b", 0.5, 0, 0.2048], ["O", "4d", 0, 0.2417, 0.9973], ["O", "4e", 0.5, 0.2209, 0.4926], ["O", "8f", 0.2543, 0.2398, 0.7468]], "relaxed_in": "r²SCAN+U (U = 1.4 eV on Ti)", "starting_structure": "a calculated one from the Open Quantum Materials Database"}, "values": {"sites": {"Sr1": {"Vzz_1e21_V_per_m2": 2.68, "asymmetry": 0.64, "isotope": "87Sr", "quadrupole_coupling_size_MHz": 19.8, "highest_NQR_line_MHz": 3.19}, "Sr2": {"Vzz_1e21_V_per_m2": 2.04, "asymmetry": 0.45, "isotope": "87Sr", "quadrupole_coupling_size_MHz": 15.0, "highest_NQR_line_MHz": 2.46}, "Ti1": {"Vzz_1e21_V_per_m2": -1.85, "asymmetry": 0.63, "Vzz_axis": "at 13° to its shortest bond (to O)", "isotope": "49Ti", "quadrupole_coupling_size_MHz": 11.0, "highest_NQR_line_MHz": 2.26}, "Ti2": {"Vzz_1e21_V_per_m2": 6.01, "asymmetry": 0.33, "Vzz_axis": "along b (towards a neighbouring O)", "isotope": "49Ti", "quadrupole_coupling_size_MHz": 35.9, "highest_NQR_line_MHz": 7.61}, "O1": {"Vzz_1e21_V_per_m2": -1.38, "asymmetry": 0.32, "isotope": "17O", "quadrupole_coupling_size_MHz": 0.852, "highest_NQR_line_MHz": 0.25}, "O2": {"Vzz_1e21_V_per_m2": 1.3, "asymmetry": 0.84, "isotope": "17O", "quadrupole_coupling_size_MHz": 0.804, "highest_NQR_line_MHz": 0.218}, "O3": {"Vzz_1e21_V_per_m2": 2.53, "asymmetry": 0.31, "isotope": "17O", "quadrupole_coupling_size_MHz": 1.57, "highest_NQR_line_MHz": 0.461}, "O4": {"Vzz_1e21_V_per_m2": 1.37, "asymmetry": 0.13, "isotope": "17O", "quadrupole_coupling_size_MHz": 0.846, "highest_NQR_line_MHz": 0.253}, "O5": {"Vzz_1e21_V_per_m2": -2.85, "asymmetry": 0.84, "isotope": "17O", "quadrupole_coupling_size_MHz": 1.76, "highest_NQR_line_MHz": 0.478}, "O6": {"Vzz_1e21_V_per_m2": 1.99, "asymmetry": 0.93, "isotope": "17O", "quadrupole_coupling_size_MHz": 1.23, "highest_NQR_line_MHz": 0.33}}}, "ground_state": {"method": "r²SCAN+U", "program": "dft", "energy_above_hull_meV_per_atom": 44, "magnetic_order": "ferromagnetic", "kind_of_order_is_decided_in_this_method": false}, "notes_on_the_results": {"notes": ["At Ti1, a coarser mesh of k-points changes the gradient by 14%.", "At Sr1, Sr2, O1, O2, O3, O4, O5 and O6, a coarser mesh of k-points may change the gradient by up to a quarter, or by 0.04 × 10²¹ V/m² where it is small.", "Where the asymmetry is near 1, Vzz's sign and axis say little.", "The remaining notes are on the crystal's structure and ground state.", "The crystal's relaxation began in space group P1 with 19 atoms in the primitive cell, and ended within 0.03 Å of the higher symmetry of space group Amm2.", "The lowest calculated mixture of competing phases rests on the fitted energy of Ti, with which that metal's compounds are usually off by 0.1 eV for each of its atoms, and seldom by over 0.3. Alloys and other metal-rich compounds of Ti are left out in r²SCAN+U, and one of them might lower the mixture.", "The magnetic order is undecided, since the lowest states are too close to rank with confidence.", "The electrons with a U may settle in several states, and this is the lowest that a search found in this cell.", "The crystal comes out as a metal with its U, which suits insulators: a U favours moments, and an order of charges or orbitals that would open a gap can be missed."]}, "run_times": {"this_property": ["r²SCAN+U single point with electric field gradients, 2 runs (19 atoms, spin-polarised): 88 s (405 k-points) and 2.5 min (784 k-points) on 16 vCPUs (AMD EPYC)."]}}